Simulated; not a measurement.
{"material": "amorphous Hf₂₈La₂₈Al₂₄Ta₂₀ oxide", "family": "amorphous high-κ oxides", "design": {"base": "Hf", "second": "Al", "second_percent": 24, "third": "La", "third_percent": 28, "fourth": "Ta", "fourth_percent": 20, "nitrogen": 0}, "nominal_atomic_percent": {"Al": 8.45, "Hf": 9.86, "La": 9.86, "O": 64.79, "Ta": 7.04}, "method": "One cell of this glass, which learned potentials quenched from the melt and DFT then relaxed. One cell's values scatter about the glass's. Springs kept the hot anions from pairing. So fast a quench leaves more disorder than a real glass has, and the composition may really crystallise or unmix. VASP then calculated the cells in r²SCAN+rVV10 at one k-point, without spin. A cell counts as relaxed if no force is over 0.15 eV/Å. A learned potential proposes how the ions follow a strain or a field, and directions in which it slides are pinned. That can leave one cell's modulus a fifth too high. The moduli are Voigt's averages, an upper bound. Neighbours are counted within 1.32 times the cation's usual distance to its three nearest anions, and their means are over the cations. The mean bond length averages each kind of bond's median. The formation energy is from the elements' crystals and molecules, whose runs had their own cutoff and k-meshes, with no correction. The electrons' responses are plain r²SCAN's. The spectrum is of independent electrons on a finer mesh, with the empty bands raised by HSE06's shift. Tauc's line is fitted where α is 30,000 to 200,000 per cm, and no gap is given where it ends well below the cells' lowest transitions. The index is at 633 nm, from ε∞ in a finite field, with that spectrum's dispersion.", "check_against_measurements": {"summary": "Against measurements on dense films and bulk glasses of oxides and oxynitrides, this method's mean error, and its root-mean-square error in a change, were: density 1% low and 5% (45 cases); Young's modulus 18% low and 21% (29 cases); index 1% high and 3% (34 cases); dielectric constant κ 3% low and 37% (76 cases); Tauc gap 13% low and 23% (31 cases, and 1 with no value). Over amorphous materials of all sorts, they were 1% high and 2% for 50 bond lengths, and 1% high and 13% for 53 coordination numbers. No formation energy or thermal conductivity was compared.", "properties": {"density": {"bar": "met", "least_change_taken_as_resolved": "12%"}, "Young's modulus": {"bar": "missed, with an error in a change of 21% (23% among films), against a bar of 11% and 64% for predicting no change", "least_change_taken_as_resolved": "26%"}, "refractive index": {"bar": "missed, with an error in a change of 4.1% among films, against a bar of 3.5% and 19% for predicting no change", "least_change_taken_as_resolved": "7%"}, "dielectric constant κ": {"bar": "missed, with an error in a change of 37% (45% among films), against a bar of 15% and 90% for predicting no change", "least_change_taken_as_resolved": "57%"}, "Tauc gap": {"bar": "missed, with an error in a change of 23%, against a bar of 9% and 39% for predicting no change", "least_change_taken_as_resolved": "26%"}, "mean bond length": {"bar": "missed, with an error in a change of 2.7% among films, against a bar of 2% and 22% for predicting no change", "least_change_taken_as_resolved": "4%"}, "mean coordination number": {"bar": "missed, with an error in a change of 13% (15% among films), against a bar of 10% and 69% for predicting no change", "least_change_taken_as_resolved": "17%"}}}, "atoms_in_the_cell": {"Al": 9, "Hf": 10, "La": 10, "O": 66, "Ta": 7}, "density_g_per_cm3": 7.197, "youngs_modulus_gpa": 120.58, "mean_coordination": 6.139, "mean_bond_length_angstrom": 2.17, "formation_energy_ev_per_atom": -3.52, "static_dielectric_constant": 19.988, "refractive_index": 2.015, "tauc_gap_ev": 4.969, "bulk_modulus_gpa": 114.612, "shear_modulus_gpa": 45.514, "electronic_dielectric_constant": 3.942, "hse06_gap_between_levels_at_gamma_ev": 4.583, "failures": [], "structure_from_the_learned_potential": {"cubic_cell_side_angstrom": 11.017, "positions_angstrom": {"Al": [[1.614, 5.201, 0.607], [8.439, 2.416, 6.129], [10.286, 0.585, 0.252], [6.266, 5.439, 3.158], [9.144, 2.983, 1.858], [6.095, 8.927, 2.94], [9.757, 9.649, 6.338], [9.839, 4.943, 4.489], [7.35, 4.852, 5.873]], "Hf": [[8.613, 7.712, 4.27], [6.316, 2.778, 8.846], [3.897, 10.983, 3.713], [8.282, 8.678, 0.624], [3.36, 6.629, 9.224], [9.545, 5.853, 1.563], [6.636, 10.493, 6.435], [3.289, 7.458, 2.156], [8.211, 0.093, 3.579], [0.7, 8.374, 0.243]], "La": [[4.765, 7.071, 5.663], [6.056, 5.428, 0.171], [9.593, 3.811, 9.729], [4.827, 9.23, 10.475], [7.453, 7.056, 8.375], [2.923, 10.243, 7.306], [4.903, 2.751, 5.607], [5.78, 1.986, 1.58], [1.688, 3.051, 3.356], [2.859, 2.736, 9.45]], "O": [[1.926, 0.354, 2.726], [8.125, 6.75, 0.061], [2.224, 0.044, 5.076], [4.544, 2.578, 7.874], [2.056, 1.97, 0.516], [9.83, 6.008, 8.671], [0.581, 10.479, 0.428], [2.613, 9.121, 0.818], [8.632, 6.083, 5.481], [5.176, 3.075, 10.492], [2.483, 6.455, 3.994], [7.637, 1.093, 5.308], [8.251, 9.654, 5.261], [1.505, 6.834, 1.295], [4.956, 6.484, 2.689], [10.072, 7.891, 1.339], [6.511, 0.526, 8.232], [8.761, 10.705, 0.281], [7.315, 4.468, 9.271], [8.02, 1.786, 2.488], [7.728, 1.779, 10.004], [7.28, 9.376, 9.78], [10.066, 8.55, 9.839], [5.358, 6.698, 9.288], [7.041, 3.249, 6.879], [4.154, 1.948, 3.517], [2.63, 4.97, 10.202], [1.571, 1.245, 7.819], [10.615, 8.878, 4.92], [10.254, 0.168, 3.079], [2.76, 3.643, 5.596], [7.901, 6.189, 2.847], [8.444, 4.231, 0.811], [6.02, 4.089, 2.084], [10.416, 6.563, 3.729], [10.596, 0.273, 5.683], [4.222, 0.12, 1.504], [3.52, 8.583, 8.687], [1.328, 7.421, 9.516], [4.267, 8.98, 3.258], [10.907, 5.081, 0.23], [4.839, 0.088, 5.678], [6.564, 7.883, 4.322], [10.148, 0.722, 9.456], [2.336, 4.368, 1.938], [8.787, 10.67, 7.569], [3.135, 5.797, 7.346], [10.248, 2.206, 0.76], [5.979, 4.763, 4.726], [1.422, 8.83, 3.31], [9.697, 2.267, 7.338], [3.992, 7.081, 0.279], [8.236, 9.178, 2.713], [3.235, 0.126, 9.941], [9.333, 8.134, 7.165], [6.309, 8.643, 1.199], [6.355, 5.932, 6.862], [8.643, 3.728, 5.042], [2.481, 8.409, 5.802], [10.073, 4.137, 2.84], [0.667, 6.66, 6.589], [0.359, 4.408, 5.191], [6.192, 10.733, 3.301], [5.976, 8.78, 7.016], [0.309, 9.791, 7.572], [1.023, 3.916, 8.096]], "Ta": [[1.185, 7.488, 4.804], [8.137, 0.027, 9.351], [0.688, 10.468, 4.041], [10.865, 0.734, 7.612], [10.741, 7.545, 8.334], [2.478, 0.173, 0.683], [1.615, 4.766, 6.62]]}}, "structure_relaxed_by_dft": {"cubic_cell_side_angstrom": 10.981, "positions_angstrom": {"Al": [[1.625, 5.183, 0.608], [8.402, 2.417, 6.083], [10.247, 0.581, 0.271], [6.269, 5.442, 3.16], [9.113, 2.974, 1.852], [6.082, 8.869, 2.933], [9.727, 9.632, 6.317], [9.795, 4.927, 4.472], [7.306, 4.843, 5.858]], "Hf": [[8.603, 7.688, 4.285], [6.296, 2.782, 8.823], [3.907, 10.94, 3.692], [8.264, 8.645, 0.619], [3.33, 6.61, 9.177], [9.515, 5.828, 1.527], [6.623, 10.47, 6.42], [3.273, 7.43, 2.156], [8.188, 0.084, 3.557], [0.696, 8.351, 0.248]], "La": [[4.724, 7.063, 5.662], [5.978, 5.439, 0.202], [9.568, 3.795, 9.68], [4.826, 9.186, 10.417], [7.433, 7.006, 8.358], [2.938, 10.243, 7.28], [4.882, 2.751, 5.573], [5.766, 1.993, 1.546], [1.685, 3.033, 3.324], [2.861, 2.722, 9.416]], "O": [[1.943, 0.32, 2.696], [8.094, 6.715, 0.069], [2.218, 0.062, 5.049], [4.535, 2.56, 7.841], [2.07, 1.982, 0.538], [9.788, 5.99, 8.638], [0.592, 10.452, 0.389], [2.608, 9.092, 0.833], [8.608, 6.054, 5.5], [5.146, 3.085, 10.457], [2.528, 6.425, 4.009], [7.603, 1.087, 5.282], [8.23, 9.623, 5.239], [1.492, 6.809, 1.298], [4.986, 6.472, 2.596], [10.046, 7.867, 1.355], [6.472, 0.519, 8.22], [8.723, 10.673, 0.298], [7.288, 4.476, 9.229], [7.992, 1.773, 2.474], [7.668, 1.776, 10.011], [7.259, 9.331, 9.746], [10.018, 8.528, 9.826], [5.327, 6.731, 9.262], [7.019, 3.247, 6.854], [4.147, 1.94, 3.483], [2.637, 4.952, 10.171], [1.566, 1.248, 7.804], [10.6, 8.863, 4.912], [10.23, 0.172, 3.035], [2.725, 3.588, 5.586], [7.922, 6.148, 2.87], [8.421, 4.215, 0.797], [6.039, 4.075, 2.099], [10.422, 6.547, 3.768], [10.557, 0.288, 5.651], [4.245, 0.096, 1.481], [3.474, 8.557, 8.643], [1.316, 7.393, 9.49], [4.261, 8.927, 3.269], [10.893, 5.054, 0.213], [4.821, 0.109, 5.66], [6.553, 7.82, 4.31], [10.092, 0.728, 9.432], [2.369, 4.399, 1.956], [8.742, 10.65, 7.533], [3.126, 5.747, 7.314], [10.224, 2.209, 0.754], [5.93, 4.775, 4.716], [1.431, 8.77, 3.296], [9.651, 2.278, 7.304], [3.951, 7.061, 0.259], [8.214, 9.125, 2.711], [3.25, 0.138, 9.888], [9.295, 8.114, 7.126], [6.29, 8.606, 1.19], [6.299, 5.906, 6.854], [8.576, 3.717, 4.976], [2.45, 8.397, 5.808], [10.057, 4.131, 2.824], [0.667, 6.619, 6.586], [0.326, 4.365, 5.197], [6.178, 10.674, 3.302], [5.937, 8.765, 6.989], [0.284, 9.766, 7.553], [0.983, 3.895, 8.113]], "Ta": [[1.176, 7.438, 4.779], [8.1, 0.031, 9.33], [0.692, 10.431, 4.019], [10.817, 0.745, 7.585], [10.701, 7.532, 8.299], [2.485, 0.169, 0.671], [1.584, 4.723, 6.613]]}}, "run_times": ["melt and quench on the learned potential PET-MAD-S 1.6 (with VASP's single points, to correct its pressure), 6 runs (102 to 103 atoms): 7,547 to 12,021 s each on 4 vCPUs (AMD EPYC).", "r²SCAN+rVV10 relaxation in VASP, 6 runs (102 to 103 atoms): 660 to 2,427 s each on 16 vCPUs (AMD EPYC).", "r²SCAN response to a field in VASP, 4 runs (102 to 103 atoms): 1,476 to 4,335 s each on 16 vCPUs (AMD EPYC, Intel Xeon).", "r²SCAN+rVV10 force constants in VASP, 4 runs (102 to 103 atoms): 799 to 3,025 s each on 16 vCPUs (AMD EPYC, Intel Xeon).", "r²SCAN+rVV10 elastic constants in VASP, 6 runs (102 to 103 atoms): 898 to 3,458 s each on 16 vCPUs (AMD EPYC, Intel Xeon).", "HSE06 levels in VASP, 4 runs (102 to 103 atoms): 281 to 578 s each on 16 vCPUs (AMD EPYC).", "r²SCAN optical spectrum in VASP, 4 runs (102 to 103 atoms): 704 to 1,232 s each on 16 vCPUs (AMD EPYC, Intel Xeon)."]}